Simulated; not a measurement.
{"formula": "Mg6RhIr2", "space_group": "P-3m1", "property": "Bader charges", "method": {"name": "r²SCAN, with Bader's analysis of the density", "program": "our DFT code", "known_error": "In our tests on over 100 crystals, our DFT code's and VASP's mean charges of an element differed by 0.01 e in the median, and by about 0.3 e at most, in perchlorates, where our DFT code's match a calculation with all the electrons."}, "notes": ["Sites are numbered by element in the order of the structure's list, and are given only where an element's atoms differ by 0.05 e or more.", "A Bader charge is not an oxidation state: in a salt it's usually smaller, and in an alloy it also counts how the atoms share the space.", "Our own script averages the atoms' charges, and gives any maximum of the density on a bond between two like atoms of a non-metal or metalloid to those atoms.", "Electrons between the atoms, as in an electride, count as an atom's unless the density has a maximum there.", "The values leave out spin–orbit coupling."], "structure": {"cell": {"a": 4.487, "c": 8.43}, "sites": [["Mg", "2c", 0, 0, 0.2972], ["Mg", "2d", "1/3", "2/3", 0.0904], ["Mg", "2d", "1/3", "2/3", 0.432], ["Rh", "1a", 0, 0, 0], ["Ir", "2d", "1/3", "2/3", 0.7562]], "relaxed_in": "r²SCAN", "starting_structure": "a calculated one from the Alexandria database"}, "values": {"mean_charges_e": {"Mg": 1.53, "Rh": -1.79, "Ir": -3.7}, "charges_of_unlike_sites_e": {"Mg1": 1.52, "Mg2": 1.58, "Mg3": 1.49}, "mean_basin_volumes_Å3": {"Mg": 6.0, "Rh": 26.2, "Ir": 42.4}}, "ground_state": {"method": "r²SCAN", "program": "our DFT code", "energy_above_hull_meV_per_atom": 22, "magnetic_order": "none"}, "run_times": {"this_property": ["Our DFT code, r²SCAN single point with Bader charges (9 atoms, 726 k-points): 23 s on 4 vCPUs (AMD EPYC)."]}}